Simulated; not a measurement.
{"series": "Ions by the loss of Cl from SnF₄₋ₙClₙ, in the gas", "what_changes": "the number of F ligands that Cl replaces, n", "about": "These values are gathered from the members' own records, and the series may have further members that aren't given here. A pair of members is compared in the methods that have both. The methods disagree on it if two put it in opposite orders, each by more than any stated margin, and it's otherwise too close to tell if one is within that margin. Signs are counted likewise. A percentage is null where the mean size is within the margin. Agreement between methods doesn't show that they're right.", "quantities": [{"quantity": "the threshold at 0 K of dissociative attachment, with the electron on what is lost, in eV", "methods_and_checks": ["A threshold is the least energy that an electron has to bring for the parts at rest, with no barrier or resonance calculated, and a negative one means that the step gives out energy. Single points in PySCF, in a triple-zeta basis with diffuse functions (quadruple zeta for CCSD(T)), on ωB97X-D3(BJ) structures, with a shared spin–orbit shift and, unless the value is vertical, zero-point energy. A member may never have been made. Each ion has the lowest form that any start reached. Other isomers weren't searched for, and may lie lower. Thresholds of attachment aren't checked against measurements."], "members": [{"member": "e⁻ + SnF3Cl → SnF3 + Cl⁻", "ωB97M-V": -0.04, "PBE0-D3(BJ)": -0.03, "r²SCAN-D4": -0.09, "B2GP-PLYP-D3(BJ)": 0.0, "CCSD(T)": 0.11}, {"member": "e⁻ + SnF2Cl2 → SnF2Cl + Cl⁻", "ωB97M-V": -0.02, "PBE0-D3(BJ)": -0.02, "r²SCAN-D4": -0.08, "B2GP-PLYP-D3(BJ)": 0.0, "CCSD(T)": 0.1}, {"member": "e⁻ + SnFCl3 → SnFCl2 + Cl⁻", "ωB97M-V": -0.02, "PBE0-D3(BJ)": -0.03, "r²SCAN-D4": -0.09, "B2GP-PLYP-D3(BJ)": -0.01, "CCSD(T)": 0.09}, {"member": "e⁻ + SnCl4 → SnCl3 + Cl⁻", "ωB97M-V": -0.03, "PBE0-D3(BJ)": -0.04, "r²SCAN-D4": -0.11, "B2GP-PLYP-D3(BJ)": -0.02, "CCSD(T)": 0.07}], "agreement": {"margin": 0.05, "all methods": {"on_each_member's_sign": {"agree": 0, "disagree": 4}, "on_each_pair's_order": {"agree": 0, "disagree": 0, "too_close_to_tell": 6}}, "PBE0-D3(BJ) against ωB97M-V": {"on_each_member's_sign": {"agree": 0, "disagree": 0, "too_close_to_tell": 4}, "on_each_pair's_order": {"agree": 0, "disagree": 0, "too_close_to_tell": 6}, "mean_difference": -0.0025, "mean_absolute_difference_as_percent_of_the_mean_size": null, "mean_absolute_difference_in_changes_between_members_as_percent_of_their_mean_size": null}, "r²SCAN-D4 against ωB97M-V": {"on_each_member's_sign": {"agree": 0, "disagree": 0, "too_close_to_tell": 4}, "on_each_pair's_order": {"agree": 0, "disagree": 0, "too_close_to_tell": 6}, "mean_difference": -0.065, "mean_absolute_difference_as_percent_of_the_mean_size": null, "mean_absolute_difference_in_changes_between_members_as_percent_of_their_mean_size": null}, "B2GP-PLYP-D3(BJ) against ωB97M-V": {"on_each_member's_sign": {"agree": 0, "disagree": 0, "too_close_to_tell": 4}, "on_each_pair's_order": {"agree": 0, "disagree": 0, "too_close_to_tell": 6}, "mean_difference": 0.02, "mean_absolute_difference_as_percent_of_the_mean_size": null, "mean_absolute_difference_in_changes_between_members_as_percent_of_their_mean_size": null}, "CCSD(T) against ωB97M-V": {"on_each_member's_sign": {"agree": 0, "disagree": 0, "too_close_to_tell": 4}, "on_each_pair's_order": {"agree": 0, "disagree": 0, "too_close_to_tell": 6}, "mean_difference": 0.12, "mean_absolute_difference_as_percent_of_the_mean_size": null, "mean_absolute_difference_in_changes_between_members_as_percent_of_their_mean_size": null}}}, {"quantity": "the threshold at 0 K of dissociative ionisation, in eV", "methods_and_checks": ["A threshold is the least energy that an electron has to bring for the parts at rest, with no barrier or resonance calculated, and a negative one means that the step gives out energy. Single points in PySCF, in a triple-zeta basis with diffuse functions (quadruple zeta for CCSD(T)), on ωB97X-D3(BJ) structures, with a shared spin–orbit shift and, unless the value is vertical, zero-point energy. A member may never have been made. Each ion has the lowest form that any start reached. Other isomers weren't searched for, and may lie lower. The check that follows covers only the members that are marked as within it. On 16 measured thresholds of dissociative ionisation (of halomethanes, three hydrides and three carbonyls), ωB97M-V is off by a mean of 0.25 eV (2.1%), which passes the limit of 3% that was set beforehand, as do its trends."], "members": [{"member": "e⁻ + SnF3Cl → SnF3⁺ + Cl + 2 e⁻", "ωB97M-V": 13.69, "PBE0-D3(BJ)": 13.65, "r²SCAN-D4": 13.69, "B2GP-PLYP-D3(BJ)": 13.67, "CCSD(T)": 13.72}, {"member": "e⁻ + SnF2Cl2 → SnF2Cl⁺ + Cl + 2 e⁻", "ωB97M-V": 13.09, "PBE0-D3(BJ)": 13.05, "r²SCAN-D4": 13.1, "B2GP-PLYP-D3(BJ)": 13.05, "CCSD(T)": 13.11}, {"member": "e⁻ + SnFCl3 → SnFCl2⁺ + Cl + 2 e⁻", "ωB97M-V": 12.61, "PBE0-D3(BJ)": 12.56, "r²SCAN-D4": 12.63, "B2GP-PLYP-D3(BJ)": 12.56, "CCSD(T)": 12.62}, {"member": "e⁻ + SnCl4 → SnCl3⁺ + Cl + 2 e⁻", "ωB97M-V": 12.23, "PBE0-D3(BJ)": 12.17, "r²SCAN-D4": 12.24, "B2GP-PLYP-D3(BJ)": 12.17, "CCSD(T)": 12.23}], "agreement": {"margin": 0.05, "all methods": {"on_each_member's_sign": {"agree": 4, "disagree": 0}, "on_each_pair's_order": {"agree": 6, "disagree": 0}}, "PBE0-D3(BJ) against ωB97M-V": {"on_each_member's_sign": {"agree": 4, "disagree": 0}, "on_each_pair's_order": {"agree": 6, "disagree": 0}, "mean_difference": -0.0475, "mean_absolute_difference_as_percent_of_the_mean_size": 0.4, "mean_absolute_difference_in_changes_between_members_as_percent_of_their_mean_size": 1.4}, "r²SCAN-D4 against ωB97M-V": {"on_each_member's_sign": {"agree": 4, "disagree": 0}, "on_each_pair's_order": {"agree": 6, "disagree": 0}, "mean_difference": 0.01, "mean_absolute_difference_as_percent_of_the_mean_size": 0.1, "mean_absolute_difference_in_changes_between_members_as_percent_of_their_mean_size": 1.2}, "B2GP-PLYP-D3(BJ) against ωB97M-V": {"on_each_member's_sign": {"agree": 4, "disagree": 0}, "on_each_pair's_order": {"agree": 6, "disagree": 0}, "mean_difference": -0.0425, "mean_absolute_difference_as_percent_of_the_mean_size": 0.3, "mean_absolute_difference_in_changes_between_members_as_percent_of_their_mean_size": 2.7}, "CCSD(T) against ωB97M-V": {"on_each_member's_sign": {"agree": 4, "disagree": 0}, "on_each_pair's_order": {"agree": 6, "disagree": 0}, "mean_difference": 0.015, "mean_absolute_difference_as_percent_of_the_mean_size": 0.1, "mean_absolute_difference_in_changes_between_members_as_percent_of_their_mean_size": 2.1}}}, {"quantity": "the threshold at 0 K of dissociative attachment, with the electron on what remains, in eV", "methods_and_checks": ["A threshold is the least energy that an electron has to bring for the parts at rest, with no barrier or resonance calculated, and a negative one means that the step gives out energy. Single points in PySCF, in a triple-zeta basis with diffuse functions (quadruple zeta for CCSD(T)), on ωB97X-D3(BJ) structures, with a shared spin–orbit shift and, unless the value is vertical, zero-point energy. A member may never have been made. Each ion has the lowest form that any start reached. Other isomers weren't searched for, and may lie lower. Thresholds of attachment aren't checked against measurements."], "members": [{"member": "e⁻ + SnF3Cl → SnF3⁻ + Cl", "ωB97M-V": -0.59, "PBE0-D3(BJ)": -0.53, "r²SCAN-D4": -0.49, "B2GP-PLYP-D3(BJ)": -0.68, "CCSD(T)": -0.55}, {"member": "e⁻ + SnF2Cl2 → SnF2Cl⁻ + Cl", "ωB97M-V": -0.56, "PBE0-D3(BJ)": -0.52, "r²SCAN-D4": -0.49, "B2GP-PLYP-D3(BJ)": -0.66, "CCSD(T)": -0.54}, {"member": "e⁻ + SnFCl3 → SnFCl2⁻ + Cl", "ωB97M-V": -0.54, "PBE0-D3(BJ)": -0.51, "r²SCAN-D4": -0.49, "B2GP-PLYP-D3(BJ)": -0.64, "CCSD(T)": -0.53}, {"member": "e⁻ + SnCl4 → SnCl3⁻ + Cl", "ωB97M-V": -0.53, "PBE0-D3(BJ)": -0.51, "r²SCAN-D4": -0.51, "B2GP-PLYP-D3(BJ)": -0.64, "CCSD(T)": -0.54}], "agreement": {"margin": 0.05, "all methods": {"on_each_member's_sign": {"agree": 4, "disagree": 0}, "on_each_pair's_order": {"agree": 0, "disagree": 0, "too_close_to_tell": 6}}, "PBE0-D3(BJ) against ωB97M-V": {"on_each_member's_sign": {"agree": 4, "disagree": 0}, "on_each_pair's_order": {"agree": 0, "disagree": 0, "too_close_to_tell": 6}, "mean_difference": 0.0375, "mean_absolute_difference_as_percent_of_the_mean_size": 6.8, "mean_absolute_difference_in_changes_between_members_as_percent_of_their_mean_size": null}, "r²SCAN-D4 against ωB97M-V": {"on_each_member's_sign": {"agree": 4, "disagree": 0}, "on_each_pair's_order": {"agree": 0, "disagree": 0, "too_close_to_tell": 6}, "mean_difference": 0.06, "mean_absolute_difference_as_percent_of_the_mean_size": 10.8, "mean_absolute_difference_in_changes_between_members_as_percent_of_their_mean_size": null}, "B2GP-PLYP-D3(BJ) against ωB97M-V": {"on_each_member's_sign": {"agree": 4, "disagree": 0}, "on_each_pair's_order": {"agree": 0, "disagree": 0, "too_close_to_tell": 6}, "mean_difference": -0.1, "mean_absolute_difference_as_percent_of_the_mean_size": 18.0, "mean_absolute_difference_in_changes_between_members_as_percent_of_their_mean_size": null}, "CCSD(T) against ωB97M-V": {"on_each_member's_sign": {"agree": 4, "disagree": 0}, "on_each_pair's_order": {"agree": 0, "disagree": 0, "too_close_to_tell": 6}, "mean_difference": 0.015, "mean_absolute_difference_as_percent_of_the_mean_size": 3.6, "mean_absolute_difference_in_changes_between_members_as_percent_of_their_mean_size": null}}}]}